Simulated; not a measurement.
{"formula": "RbCeSn2Cl8", "space_group": "C2/m", "property": "orbital make-up of the electronic states", "method": {"name": "r²SCAN+U (U = 1 eV on Ce), with Löwdin's projections of the states", "program": "dft", "known_error": "We haven't tested it with a U on an f shell, and without a U another choice of orbitals often changes a share by 10 to 60% of itself, and typically moves a centre by 0.1 eV, or by 0.3 for an early metal's d and 0.7 for a metal's p."}, "notes": ["The DFT code projects the states on free atoms' orbitals, made orthogonal by Löwdin's method, and our own script averages over energy, so counts and shares are approximate.", "A shell's centre is the mean energy of the middle 80% of its filled states, over all its element's atoms, and its marks are the means around their 10% and 90% points. Its count includes its share of the bonds, so a formally empty shell has one too.", "Energies are from the valence-band top, and states are counted down to −12 eV, or −17 for Rb 4p, Ce 5d, Sn 5s, Sn 5p and Cl 3p. A shell may have gaps between its marks, so its centre is a mean and needn't be a level. Weight in a distant band can pull a mark far out, and the centre too.", "The U lowers the filled states of the shell that it acts on and raises the empty ones, so these figures depend on its size.", "The shares of the highest filled and the lowest empty state are means over any states that are degenerate with them. Those within 0.3 eV can differ, since a flatter band nearby can outweigh that state.", "The rest of the states lies in shells that aren't named, such as most elements' outer s, or in no orbital, as between the atoms. Most metals' empty p shells aren't projected on, so their neighbours' counts and shares take in part of that weight.", "The d shell of Ce is wide enough to take in part of the neighbours' states, so its weight in the filled states can be too high.", "These states are calculated without spin–orbit coupling, which would split Ce 4f, Rb 4p and Sn 5p.", "The remaining notes are on the crystal's structure and ground state.", "In our tests on UO₂, CeO₂ and CeF₃, the gap in r²SCAN+U was about 1 to 3 eV too narrow (against the measured gaps in Chen and Kaltsoyannis, J. Phys. Chem. C 126, 11426, 2022; Lukens et al., Chemical Science, 2023; and Itoh et al., Journal of Luminescence, 2009).", "r²SCAN+U can choose the wrong magnetic order, or give one to a crystal that really has none."], "caution": "The crystal's structure or ground state is in some doubt; see the notes after the results.", "structure": {"cell": {"a": 9.497, "b": 9.334, "c": 9.435, "beta": 94.64}, "sites": [["Rb", "2a", 0, 0, 0], ["Ce", "2c", 0, 0, 0.5], ["Sn", "4i", 0.5011, 0, 0.7499], ["Cl", "4i", 0.2977, 0, 0.5404], ["Cl", "4i", 0.3229, 0, 0.9312], ["Cl", "8j", 0.0258, 0.1981, 0.2858]], "relaxed_in": "r²SCAN+U (U = 1 eV on Ce)", "starting_structure": "a calculated one from the Alexandria database"}, "values": {"filled_shells": {"Rb 4p": {"electrons_per_atom": 6.0, "centre_eV": -9.97, "lower_mark_eV": -10.0, "upper_mark_eV": -9.9}, "Ce 5d": {"electrons_per_atom": 1.5, "centre_eV": null, "lower_mark_eV": null, "upper_mark_eV": -2.2}, "Ce 4f": {"electrons_per_atom": 1.2, "centre_eV": -0.14, "lower_mark_eV": -2.1, "upper_mark_eV": 0.0}, "Sn 5s": {"electrons_per_atom": 1.9, "centre_eV": -4.87, "lower_mark_eV": -8.1, "upper_mark_eV": -0.9}, "Sn 5p": {"electrons_per_atom": 1.3, "centre_eV": null, "lower_mark_eV": null, "upper_mark_eV": -1.5}, "Cl 3p": {"electrons_per_atom": 5.5, "centre_eV": -2.76, "lower_mark_eV": -4.2, "upper_mark_eV": -1.8}}, "shares_within_0.3_eV_of_the_valence_band_top_percent": {"Ce 4f": 100}, "shares_within_0.3_eV_of_the_conduction_band_bottom_percent": {"Ce 4f": 95, "Cl 3p": 2, "Sn 5p": 1, "the rest": 1}, "shares_of_the_highest_filled_state_percent": {"Ce 4f": 100}, "shares_of_the_lowest_empty_state_percent": {"Ce 4f": 94, "Sn 5p": 3, "Cl 3p": 1, "the rest": 2}, "other_spins_edge_below_the_valence_band_top_eV": 0.76, "other_spins_edge_above_the_conduction_band_bottom_eV": 0.78, "top_and_bottom_have_opposite_spins": false}, "ground_state": {"method": "r²SCAN+U", "program": "dft", "energy_above_hull_meV_per_atom": 63, "magnetic_order": "ferromagnetic", "kind_of_order_is_decided_in_this_method": false}, "notes_on_the_results": {"notes": ["Part of Ce 5d lies far down, among the s bands, which pull its lower mark down to −15.1 eV, and can pull its centre too, which comes out at −4.87 eV, so neither is given as a value.", "Part of Sn 5p lies far down, among the s bands, which pull its lower mark down to −15.0 eV, and can pull its centre too, which comes out at −4.85 eV, so neither is given as a value.", "The highest energy at which Rb 4p holds most of the states is −9.91 eV, and the next band begins 3.05 eV above that.", "The remaining notes are on the crystal's structure and ground state.", "The magnetic order is undecided, since the lowest states are too close to rank with confidence.", "The electrons with a U may settle in several states, and this is the lowest that a search found in this cell."]}, "run_times": {"this_property": ["r²SCAN+U single point with density of states (12 atoms, 48 k-points, 486-point k-mesh for the density of states, spin-polarised): 85 s on 16 vCPUs (Intel Xeon)."]}}